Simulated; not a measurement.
{"formula": "Zr5AuIn4", "space_group": "P4/mmm", "property": "Bader charges", "method": {"name": "r²SCAN, with Bader's analysis of the density", "program": "our DFT code", "known_error": "In our tests on over 100 crystals, our DFT code's and VASP's mean charges of an element differed by 0.01 e in the median, and by about 0.3 e at most, in perchlorates, where our DFT code's match a calculation with all the electrons."}, "notes": ["Sites are numbered by element in the order of the structure's list, and are given only where an element's atoms differ by 0.05 e or more.", "A Bader charge is not an oxidation state: in a salt it's usually smaller, and in an alloy it also counts how the atoms share the space.", "Our own script averages the atoms' charges, and gives any maximum of the density on a bond between two like atoms of a non-metal or metalloid to those atoms.", "Electrons between the atoms, as in an electride, count as an atom's unless the density has a maximum there.", "The values leave out spin–orbit coupling."], "structure": {"cell": {"a": 3.142, "c": 21.702}, "sites": [["Zr", "1a", 0, 0, 0], ["Zr", "2g", 0, 0, 0.205], ["Zr", "2g", 0, 0, 0.409], ["Au", "1d", 0.5, 0.5, 0.5], ["In", "2h", 0.5, 0.5, 0.1024], ["In", "2h", 0.5, 0.5, 0.307]], "relaxed_in": "r²SCAN", "starting_structure": "a calculated one from the Alexandria database"}, "values": {"mean_charges_e": {"Zr": 0.99, "Au": -1.43, "In": -0.87}, "charges_of_unlike_sites_e": {"Zr1": 0.87, "Zr2": 0.87, "Zr3": 1.16}, "mean_basin_volumes_Å3": {"Zr": 17.7, "Au": 24.3, "In": 25.4}}, "ground_state": {"method": "r²SCAN", "program": "our DFT code", "energy_above_hull_meV_per_atom": 7, "magnetic_order": "none"}, "run_times": {"this_property": ["Our DFT code, r²SCAN single point with Bader charges (10 atoms, 484 k-points): 27 s on 4 vCPUs (AMD EPYC)."]}}